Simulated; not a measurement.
{"formula": "Bi12NiO20", "space_group": "C2", "property": "relaxed structure and formation energy", "method": {"name": "r²SCAN+U (U = 2.4 eV on Ni)", "program": "dft", "known_error": "On oxides and halides with a U in our tests, it missed measured formation enthalpies by 0.03 eV per atom and volumes by 1% on average. Its competing phases and elements may have used any of our builds. Put on one zero, their energies agreed within 0.13 meV per atom in nine of ten, but about one magnetic run in fifty ended in another state."}, "notes": ["A learned potential took the relaxation's first steps, and DFT finished it. No distortion of lower symmetry was looked for, except any that an order of spins or orbitals brings, so the crystal may be unstable against one.", "The values with spin–orbit coupling rest on a further run, with no atom moved and the spins started along c. All the others leave it out. In our tests on four compounds of Pb, formation energies lay 0.12 eV per atom below measured enthalpies on average without the coupling, and 0.03 below with it.", "The hull is built from a list of measured and predicted phases of these elements, in the same method. Most of those were relaxed by a learned potential and then loosely by DFT, which in a few left the potential's cell as it was.", "The energies of the metals with a U, and of O₂, F₂ and Cl₂, each have a shift that is fitted to measured formation enthalpies.", "A label such as Bi1 counts that element's sites, in the structure's order.", "The formation energy is relative to rhombohedral Bi, Ni's fitted energy and O₂'s fitted energy.", "Its band edges weren't searched for again with spin–orbit coupling, so its gap with that may be too wide. Its two gaps alone don't show whether spin–orbit coupling has inverted the bands.", "In our tests on oxides, the gap in r²SCAN with a U missed measured ones by 0.5 eV on average, and was about as often too wide as too narrow.", "r²SCAN+U can choose the wrong magnetic order, or give one to a crystal that really has none."], "caution": "Some of these results are doubtful; see the notes after them.", "structure": {"cell": {"a": 14.282, "b": 10.22, "c": 10.158, "beta": 134.62}, "sites": [["Bi", "4c", 0.0104, 0, 0.8365], ["Bi", "4c", 0.0189, 0.3633, 0.1971], ["Bi", "4c", 0.1706, 0.6741, 0.4876], ["Bi", "4c", 0.1824, 0.0138, 0.6674], ["Bi", "4c", 0.1819, 0.7061, 0.865], ["Bi", "4c", 0.1832, 0.368, 0.6988], ["Ni", "2a", 0, 0.6914, 0], ["O", "4c", 0.0114, 0.4369, 0.6442], ["O", "4c", 0.0141, 0.9421, 0.3821], ["O", "4c", 0.0966, 0.7984, 0.208], ["O", "4c", 0.1148, 0.5979, 0.0163], ["O", "4c", 0.1274, 0.1827, 0.8802], ["O", "4c", 0.1387, 0.2063, 0.3913], ["O", "4c", 0.1944, 0.8885, 0.9982], ["O", "4c", 0.1949, 0.4978, 0.3896], ["O", "4c", 0.2494, 0.3245, 0.2374], ["O", "4c", 0.2486, 0.5584, 0.7356]], "relaxed_in": "r²SCAN+U (U = 2.4 eV on Ni)", "before_relaxation": {"source": "a calculated one from the Alexandria database", "space_group": "I23", "cell": {"a": 10.234}, "sites": [["Bi", "24f", 0.0115, 0.1757, 0.3165], ["Ni", "2a", 0, 0, 0], ["O", "8c", 0.193, 0.193, 0.193], ["O", "8c", 0.3939, 0.3939, 0.3939], ["O", "24f", 0.012, 0.369, 0.7514]]}}, "values": {"formation_energy_eV_per_atom": -1.291, "energy_above_hull_meV_per_atom": 45, "band_gap_eV": 0.07, "gap_is_direct": false, "least_direct_gap_eV": 0.11, "density_g_per_cm3": 9.08, "volume_Å3_per_atom": 15.99, "magnetic_order": "ferromagnetic", "kind_of_order_is_decided_in_this_method": true, "net_moment_μB_per_formula_unit": 4.0, "formation_energy_with_spin_orbit_eV_per_atom": -1.136, "band_gap_with_spin_orbit_eV": 0.1, "dimensions_of_bonding": 3, "is_polar": true, "nearest_neighbours_Å": {"Ni–O": 1.8, "Bi–O": 2.07}, "neighbours": {"Bi1 and Bi2": "5 O (4 at 2.08 to 2.47 and 1 at 2.72 to 2.88 Å) [more O from 3.04 Å]", "Bi3, Bi5 and Bi6": "5 O (3 at 2.07 to 2.25 and 2 at 2.56 to 2.67 Å) [more O from 3.09 Å]", "Bi4": "5 O (3 at 2.07 to 2.22 and 2 at 2.53 to 2.59 Å)", "Ni": "4 O (2 at 1.80 and 2 at 1.86 Å) [NiO₄ tetrahedron, angles 108 to 116°]", "O1, O2, O9 and O10": "3 Bi (2 at 2.07 to 2.25 and 1 at 2.58 to 2.64 Å, the nearest two 119 to 121° apart)", "O3": "1 Ni at 1.86 Å and 3 Bi (1 at 2.41, 1 at 2.57 and 1 at 2.67 Å)", "O4": "1 Ni at 1.80 Å and 3 Bi (1 at 2.53, 1 at 2.56 and 1 at 2.88 Å)", "O5": "3 Bi (1 at 2.07, 1 at 2.33 and 1 at 2.47 Å)", "O6": "3 Bi (1 at 2.08, 1 at 2.16 and 1 at 2.72 Å, the nearest two 122° apart)", "O7 and O8": "3 Bi at 2.20 to 2.26 Å"}, "shortest_distances_of_other_pairs_Å": {"Bi–Bi": 3.54, "Bi–Ni": 3.62}, "lowest_mixture_of_other_formulas": [{"formula": "Bi2O3", "space_group": "P2_1/c", "share_of_atoms": 0.606, "formation_energy_eV_per_atom": -1.373, "structure_is_from": "the Materials Project"}, {"formula": "Bi4O7", "space_group": "P-1", "share_of_atoms": 0.333, "formation_energy_eV_per_atom": -1.291, "structure_is_from": "the Materials Project"}, {"formula": "NiO", "space_group": "Fm-3m", "share_of_atoms": 0.061, "formation_energy_eV_per_atom": -1.234, "structure_is_from": "the Materials Project"}], "energy_above_that_mixture_meV_per_atom": 45}, "notes_on_the_results": {"notes": ["The crystal's relaxation began in space group I23 with 33 atoms in the primitive cell, and didn't keep that symmetry.", "Through its 5 O, each Bi shares an edge with 1 Bi, and corners with 8 Bi (Bi–O–Bi 104 to 122°) and 1 Ni. Through its 4 O, Ni shares corners with 12 Bi.", "Another structure of this formula, one from the Materials Project in space group I23, is level with the crystal, and has nearly the same volume.", "Occupations of the d shells' natural orbitals, out of 1 for each spin, with U = 2.4 eV on Ni: Ni, majority 1.00 × 2, 0.99 × 3 and minority 0.99, 0.82, 0.44, 0.41, 0.39.", "The electrons with a U may settle in several states, and this is the lowest that a search found in this cell.", "The band gap is indirect, from Γ to a point near k = (0.15, 0, −0.27). At their nearest, the two edges' k-points lie 0.18 Å⁻¹ apart. Both edges of the gap belong to the minority spin. The least direct gap within one spin lies at Γ. Here k is in the reciprocal axes of the conventional cell."]}, "run_times": {"relaxation_and_ground_state": ["The learned potential PET-OMat, first guess at the structure, which DFT may not use (33 atoms): 10 s on 4 vCPUs (AMD EPYC).", "r²SCAN+U single point, 5 runs (33 atoms, spin-polarised): from 33 s to 81 s (both of those: 3×3×3 k-mesh) on 4 vCPUs (AMD EPYC), summing to 4.4 min.", "r²SCAN+U single point, 34 runs: from 15 s (33 atoms, 4×4×4 k-mesh, spin-polarised, light settings) to 5.8 min (66 atoms, 96 k-points, spin-polarised) on 16 vCPUs, summing to 46 min.", "r²SCAN+U search for the lowest filling of the orbitals, 2 runs (33 atoms, spin-polarised, light settings): 42 s (2×2×2 k-mesh) and 56 s (4 k-points) on 4 vCPUs.", "r²SCAN+U search for the lowest filling of the orbitals (66 atoms, 3 k-points, spin-polarised, light settings): 30 s on 16 vCPUs (AMD EPYC).", "r²SCAN+U relaxation, 6 runs (spin-polarised): from 70 s (33 atoms, 5×5×5 k-mesh, 6 steps) to 11 min (66 atoms, 48 k-points, 16 steps) on 16 vCPUs (AMD EPYC), summing to 29 min.", "r²SCAN+U single point (33 atoms, 4×4×4 k-mesh, light settings): 47 s on 4 vCPUs (AMD EPYC).", "r²SCAN+U single point with band energies, 4 runs (33 atoms, spin-polarised): from 79 s (60 k-points, bands at 18 k-points) to 3.3 min (192 k-points, bands at 150 k-points) on 16 vCPUs (AMD EPYC), summing to 9.6 min.", "r²SCAN+U+SOC single point with band energies (33 atoms, 60 k-points, bands at 18 k-points): 31 min on 16 vCPUs (AMD EPYC).", "Together these used 31 vCPU-hours."]}}